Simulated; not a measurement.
{"formula": "La2HfSe5", "space_group": "Pnma", "property": "orbital make-up of the electronic states", "method": {"name": "r²SCAN, with Löwdin's projections of the states", "program": "our DFT code", "known_error": "In our tests on 61 crystals, our DFT code and VASP agreed within 0.05 eV on a centre and 1 point on a share nine times in ten, but another choice of orbitals often changes a share by 10 to 60% of itself, and typically moves a centre by 0.1 eV, or by 0.3 for an early metal's d and 0.7 for a metal's p."}, "notes": ["Our DFT code projects the states on free atoms' orbitals, made orthogonal by Löwdin's method, and our own script averages over energy, so counts and shares are approximate.", "A shell's centre is the mean energy of the middle 80% of its filled states, over all its element's atoms, and its marks are the means around their 10% and 90% points. Its count includes its share of the bonds, so a formally empty shell has one too.", "The shares of the highest filled and the lowest empty state are means over any states that are degenerate with them. Those within 0.3 eV can differ, since a flatter band nearby can outweigh that state.", "The rest of the states lies in shells that aren't named, such as most elements' outer s, or in no orbital, as between the atoms. Most metals' empty p shells aren't projected on, so their neighbours' counts and shares take in part of that weight.", "The d shell of La is wide enough to take in part of the neighbours' states, so its weight in the filled states can be too high.", "The f shell of La is empty in the free atom, so its count is mixed in from other states, and its weight in the filled states depends much on the projection.", "r²SCAN puts the empty f levels of La too low, so their share of the lowest empty states can be too high.", "These states are calculated without spin–orbit coupling, which would split Hf 5d and Se 4p.", "The remaining notes are on the crystal's structure and ground state.", "The gap in r²SCAN is typically 20 to 30% too narrow, by our tests."], "structure": {"cell": {"a": 12.05, "b": 8.554, "c": 7.77}, "sites": [["La", "8d", 0.1723, -0.0001, 0.0561], ["Hf", "4c", 0.0086, 0.25, 0.5728], ["Se", "4c", 0.0057, 0.25, 0.9414], ["Se", "4c", 0.1898, 0.25, 0.3593], ["Se", "4c", 0.2929, 0.25, 0.8399], ["Se", "8d", 0.0741, 0.5351, 0.6756]], "relaxed_in": "r²SCAN", "starting_structure": "a calculated one from the Materials Project"}, "values": {"filled_shells": {"La 5d": {"electrons_per_atom": 1.8, "centre_eV": null, "lower_mark_eV": null, "upper_mark_eV": -1.4}, "La 4f": {"electrons_per_atom": 0.2, "centre_eV": -1.8, "lower_mark_eV": -3.5, "upper_mark_eV": -0.7}, "Hf 5d": {"electrons_per_atom": 2.6, "centre_eV": null, "lower_mark_eV": null, "upper_mark_eV": -1.1}, "Se 4p": {"electrons_per_atom": 4.6, "centre_eV": -2.6, "lower_mark_eV": -4.4, "upper_mark_eV": -0.9}}, "shares_within_0.3_eV_of_the_valence_band_top_percent": {"Se 4p": 89, "Hf 5d": 3, "La 5d": 3, "La 4f": 2, "the rest": 3}, "shares_within_0.3_eV_of_the_conduction_band_bottom_percent": {"La 5d": 62, "La 4f": 14, "Hf 5d": 8, "Se 4p": 7, "the rest": 9}, "shares_of_the_highest_filled_state_percent": {"Se 4p": 93, "La 5d": 2, "La 4f": 1, "Hf 5d": 1, "the rest": 3}, "shares_of_the_lowest_empty_state_percent": {"La 5d": 70, "La 4f": 10, "Se 4p": 7, "Hf 5d": 4, "the rest": 9}}, "ground_state": {"method": "r²SCAN", "program": "our DFT code", "energy_above_hull_meV_per_atom": 0, "magnetic_order": "none"}, "notes_on_the_results": {"notes": ["Part of La 5d lies far down, among the s bands, which pull its lower mark down to −11.5 eV, and can pull its centre too, which comes out at −3.62 eV, so neither is given as a value.", "Part of Hf 5d lies far down, among the s bands, which pull its lower mark down to −10.1 eV, and can pull its centre too, which comes out at −3.31 eV, so neither is given as a value.", "Energies are from the valence-band top, and states are counted down to −12 eV, or −17 for La 5d, Hf 5d and Se 4p. A shell may have gaps between its marks, so its centre is a mean and needn't be a level. Weight in a distant band can pull a mark far out, and the centre too."]}, "run_times": {"this_property": ["Our DFT code, r²SCAN single point with density of states (32 atoms, 36 k-points, 245-point k-mesh for the density of states): 1.8 min on 16 vCPUs (AMD EPYC)."]}}